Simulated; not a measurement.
{"formula": "Ho2Ni12P7", "space_group": "P-6", "property": "optical response and colour of a metal", "method": {"name": "r²SCAN", "program": "our DFT code", "known_error": "In our tests on 21 metals, its reflectance near 633 nm missed the measured one by 4 percentage points in the median, but by 19 to 28 in copper, TiN and AuAl₂, and in an earlier test by 38 in VN."}, "notes": ["The spectrum is that of independent particles, without local fields or spin–orbit coupling. The free electrons' damping isn't calculated, but taken as 0.1 eV. The transitions between bands are smeared by 0.1 eV, and their lifetimes, which would smooth peaks and dips, are left out.", "A reflectance is a flat surface's at normal incidence, and the colour is that of its mirror reflection in daylight. They and ε are means over polarisations. The film is free-standing and has that mean ε, and the sunlight is AM1.5G. The sphere is far smaller than the wavelength, and a value for a range is a mean over photon energy.", "The 4f electrons of Ho are held in the core, so every transition from or to them is missing.", "The lowest plasmon is taken as the first energy at which ε₁ rises through zero with an ε₂ under 2, or under 5 if that zero is sharp. The strongest peak of energy loss can lie far higher. Over 8 eV ε₁ often grazes zero, so the plasmon can be many eV wide, and another zero could have counted. Its energy hasn't been tested against measurement.", "The remaining notes are on the crystal's structure and ground state.", "Ho is calculated as trivalent, with its 4f electrons held in the core, so their moment and levels are left out. Its PAW file is pslibrary's, regenerated with an added f projector that was set by agreement with VASP."], "values": {"unscreened_plasma_energy_of_free_electrons_eV": 1.92, "least_unscreened_plasma_energy_over_polarisations_eV": 1.22, "polarisation_of_plasmon_and_onset": "along c", "lowest_plasmon_eV": 19.93, "interband_onset_eV": null, "reflectance_percent": {"450 nm": 40, "550 nm": 46, "633 nm": 49, "650 nm": 49}, "permittivity_at_633_nm": {"ε1": -0.08, "ε2": 14}, "interband_ε2": {"0.5 eV": 92, "0.75 eV": 48, "1 eV": 41, "1.25 eV": 29, "1.5 eV": 20, "2 eV": 14, "3 eV": 11, "5 eV": 7.1}, "plasmonic_quality_−ε1/ε2_at_633_nm": 0.01, "colour_CIELAB": {"L*": 73, "a*": 1, "b*": 6, "C*": 6}, "sunlight_absorbed_by_an_opaque_piece_percent": 46, "daylight_through_a_10_nm_film_percent": 33, "width_of_hyperbolic_range_eV": 0.0, "absorption_of_a_small_sphere_in_water_um2_per_um3": {"400 to 700 nm": 18, "700 to 1350 nm": 6.3}, "mean_interband_ε2_from_800_to_2500_nm": 41}, "structure": {"cell": {"a": 8.964, "c": 3.657}, "sites": [["Ho", "1a", 0, 0, 0], ["Ho", "1d", "1/3", "2/3", 0.5], ["Ni", "3j", 0.1002, 0.395, 0], ["Ni", "3j", 0.3924, 0.2108, 0], ["Ni", "3k", 0.0479, 0.7644, 0.5], ["Ni", "3k", 0.5457, 0.1185, 0.5], ["P", "1e", "2/3", "1/3", 0], ["P", "3j", 0.0743, 0.629, 0], ["P", "3k", 0.2622, 0.0387, 0.5]], "relaxed_in": "r²SCAN", "starting_structure": "a calculated one from the Materials Project"}, "ground_state": {"method": "r²SCAN", "program": "our DFT code", "energy_above_hull_meV_per_atom": 0, "magnetic_order_without_4f_moments": "none"}, "notes_on_the_results": {"notes": ["The free electrons' plasma energy is 1.92 eV (1.2 across c and 2.8 along c). The plasmon is given for light polarised along c, where the crystal conducts best. That polarisation's ε₁ first rises through zero at 1.72 eV, but with an ε₂ of 13 that is too damped to count as a plasmon. The lowest zero that is sharp, or has little loss, is the plasmon at 19.93 eV.", "Up to 8 eV, the mean ε₂ of the transitions between bands has a local peak of 8.3 at 6.1 eV. For light polarised along c, the ε₂ of the transitions between bands is already over 1 at 0.3 eV, the lowest energy that is looked at, so no onset is given. A clear window, in which it stays under 1 just above the plasmon, is looked for only where the plasmon lies under 5 eV.", "At 633 nm, by axis, ε is −1.9 + 15i across c and 3.5 + 13i along c. Depending on the polarisation, it reflects 52% across c and 43% along c, a contrast of 9 points.", "The absorption of a small sphere of it in water has no strong, clear peak between 0.5 and 5 eV, but rises to 51 μm² per μm³ by 5 eV. The sphere's plasmon needs ε₁ near −3.5 and a small ε₂.", "From 1.73 eV to 2.36 eV, ε₁ is negative for one polarisation and positive for another, and that is the widest of several such stretches. But to count as hyperbolic it has to be larger in size than ε₂ in both, and no such range is 0.05 eV wide. Within that stretch it comes nearest at 1.85 eV, where ε is −3.3 + 16i across c and 2.3 + 12i along c."]}, "run_times": {"this_property": ["Our DFT code, r²SCAN single point with independent-particle optics (21 atoms, 300 k-points, 291 bands, k·p interpolation between the k-points): 78 s on 16 vCPUs (AMD EPYC)."]}}